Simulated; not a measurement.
{"film": "amorphous InGaZnO₄ of low density (5.53 g/cm³)", "defect": "one added H", "method": "Plane-wave PAW DFT in VASP 6.6.1, with the potentials In_d, Ga_d_GW, Zn, O and H, at 450 eV, in a periodic amorphous cell of about 72 metal atoms, made self-consistent at the one k-point (¼, ¼, ¼). Each run begins with a rough one in PBEsol, which in a charged cell gives a BRMIX warning, as it starts from neutral atoms. Every run is a single point at a structure that r²SCAN relaxed in our DFT code, in a cell that a learned potential had quenched. A defect's structure is a minimum from a search about one site. It needn't be the lowest there, nor its charge the stable one. The cell has one defect for about 100 O, and a uniform background cancels any charge. Its O are matched to the perfect film's by the least movement, which also names any vacant site, and a distance from the defect is from the nearest of that site and its H. The O K edge is the absorption of X-rays by one O's 1s electron, in the dipole approximation, as the mean of three polarisations. The cell is made self-consistent, without spin, with a whole 1s electron or half of one taken from that O and from the cell, in the meta-GGA r²SCAN or LAK. With that density held, the empty levels are found at four special k-points. A line's energy is its level, plus the cost in total energy of the whole hole in the same functional, plus one constant for each method, which puts crystalline ZnO's highest peak at 537.6 eV, the median of seven published spectra, which span 1.1 eV. Lines are Gaussians, 1 eV wide at half height, and there are no vibrations or excitations of a second electron. Everything is for 528 to 548 eV. The edge is where the cross-section first reaches 0.25 Mb, the mean energy is weighted by it, and a peak is a maximum that stands out by 3% of the highest. An initial-state shift is the depth of r²SCAN's 1s level with no hole, less the mean in the perfect cell. For that, the levels of the half of the atoms that lie furthest from the defect are aligned with the perfect cell's. The O is the hydroxyl's, or at a vacancy the one within 4 Å whose level the vacancy changes most, up or down. It's compared with the O at the same site of the perfect film. A film's spectrum would be the mean over all its O. The initial-state shifts aren't corrected for the charged defect's periodic images or background. In, Ga and Zn count as bonded to O within 2.65, 2.35 and 2.5 Å, and to H within 2.45, 2.2 and 2.25, and H to O within 1.3.", "film's_making": "The film is modelled by 8 cubic, periodic and stoichiometric cells of 168 atoms, with no surface and no hydrogen of their own. A learned potential cooled each from a melt, at 10 K/ps from 1,900 to 700 K, in a swollen box that it then released, which left it less dense, with wider voids. r²SCAN relaxed the cells to zero pressure, though a cube keeps a shear stress of about 1 GPa, and aged them: it put a vacancy (neutral, and +2) or a proton at each O, or a hydride beside each metal atom, relaxed, undid that and relaxed again, and kept any form that was over 0.04 eV lower with no O–O or metal–metal bond. A wider search can still find lower ones. A sputtered or ALD film isn't made so, and its structure may differ.", "known_errors": "At three sites in r²SCAN with a whole hole, a 3×3×3 mesh in place of the four k-points changed the cross-section by 1% on average, and moved the edge and peaks by at most 0.1 eV, though a faint peak can come or go. No larger cell was tried, and no second code has repeated a spectrum.", "lab_check": "Six measured peaks of crystalline β-Ga₂O₃, In₂O₃ and Mg(OH)₂ were compared with our nearest ones. On the scale that we had fixed beforehand, from the highest peaks of ZnO and MgO, r²SCAN's with a whole hole were 1.0 eV off on average, or 30% of the peaks' spacing, which misses our bar of 15%. That matched different peaks of MgO, so after seeing the spectra we set the scale here on ZnO alone. On it the miss is 0.5 eV (15%) with a whole hole in either functional, which is no fresh test. Half a hole does as well on the oxides, but gives no separate first peak in the hydroxide. The heights weren't checked, and we found no measured spectrum of a film like these or of a defect.", "series": "O K edges: added H atoms in amorphous InGaZnO₄ of low density (5.53 g/cm³)", "cell": {"name": "cell 7, site 147", "atoms_with_no_defect": "In24 Ga24 Zn24 O96", "side_Å": 13.14, "film's_density_g/cm³": 5.53}, "charge": "+1", "hydrogen_is": "a hydroxyl", "atoms_within_4_Å_of_the_defect_or_described_below,_by_their_numbers_in_this_cell,_xyz_in_Å": "H 168: 0.00 0.00 0.00; O 89: -0.17 -0.11 -0.95; Zn 51: -2.02 0.34 -1.47; O 147: -0.82 -0.35 2.54; O 93: 2.24 1.38 -0.72; Ga 25: 1.59 0.46 -2.17; In 19: 0.17 -2.21 -1.69; O 81: 2.15 -1.61 -1.07; Zn 49: 1.42 2.45 0.62; O 123: -1.51 -2.53 -0.14; Zn 68: -1.66 -1.79 1.67; Zn 64: 1.14 -0.23 2.86; O 94: 1.35 1.65 2.44; O 127: 0.12 3.17 -0.68; Ga 36: 2.15 -2.59 0.53; O 160: 2.03 -1.79 2.09; O 143: 0.74 -0.75 -3.34; O 142: -2.96 1.85 -0.62; O 162: -1.36 1.68 -2.90; O 79: -1.30 2.98 2.04; Ga 43: -0.03 2.99 -2.49; O 124: 0.82 -3.82 -0.14; O 85: -3.05 -1.06 -2.25; In 10: -1.78 3.52 0.09", "O": "atom 89", "is": "a hydroxyl's O", "neighbours_(and_how_many_O_each_metal_has)": "Zn at 1.97 Å (4 O), Ga at 2.21 Å (5 O), In at 2.25 Å (6 O); H at 0.968 Å", "from_the_defect_Å": 0.97, "in_the_perfect_film": "Zn at 1.90 Å (4 O), Ga at 1.96 Å (6 O), In at 2.09 Å (6 O)", "moved_from_there_Å": 0.15, "initial-state_shift_in_r²SCAN_eV": 1.28, "of_which_the_change_from_the_perfect_film_eV": 1.81, "absorption_in_the_perfect_film": {"cross-section_in_Mb_at_every_0.5_eV_from_528_eV": {"r²SCAN, whole hole": "0.00 0.00 0.00 0.01 0.04 0.11 0.18 0.28 0.40 0.61 0.82 1.00 0.97 0.74 0.65 0.62 0.55 0.55 0.61 0.54 0.46 0.53 0.63 0.63 0.60 0.61 0.66 0.68 0.65 0.56 0.45 0.39 0.40 0.40 0.39 0.41 0.42 0.41 0.39 0.40 0.44", "r²SCAN, half a hole": "0.00 0.00 0.01 0.03 0.08 0.14 0.22 0.31 0.43 0.57 0.75 0.98 1.01 0.94 0.84 0.67 0.61 0.73 0.73 0.57 0.53 0.62 0.69 0.68 0.69 0.77 0.84 0.83 0.79 0.69 0.56 0.51 0.49 0.46 0.47 0.49 0.49 0.47 0.46 0.49 0.50", "LAK, whole hole": "0.00 0.00 0.00 0.01 0.05 0.11 0.18 0.28 0.43 0.65 0.85 1.00 0.93 0.69 0.60 0.59 0.52 0.54 0.59 0.50 0.43 0.51 0.61 0.60 0.58 0.60 0.65 0.67 0.62 0.54 0.45 0.40 0.39 0.39 0.38 0.40 0.41 0.39 0.38 0.40 0.44"}, "peaks_in_eV_(and_Mb)": {"r²SCAN, whole hole": "533.7 (1.03), 537.0 (0.61), 539.2 (0.64), 541.4 (0.68), 545.9 (0.42)", "r²SCAN, half a hole": "533.8 (1.03), 536.7 (0.76), 541.1 (0.84), 545.7 (0.50)", "LAK, whole hole": "533.6 (1.02), 536.9 (0.59), 539.2 (0.62), 541.4 (0.67), 545.9 (0.41)"}, "edge_eV": {"r²SCAN, whole hole": 531.35, "r²SCAN, half a hole": 531.17, "LAK, whole hole": 531.37}, "mean_energy_eV": {"r²SCAN, whole hole": 538.76, "r²SCAN, half a hole": 538.95, "LAK, whole hole": 538.72}}, "absorption_with_the_defect": {"cross-section_in_Mb_at_every_0.5_eV_from_528_eV": {"r²SCAN, whole hole": "0.00 0.00 0.00 0.00 0.00 0.00 0.00 0.00 0.01 0.05 0.13 0.29 0.68 1.11 1.23 1.27 1.32 1.11 0.77 0.60 0.57 0.61 0.68 0.71 0.61 0.51 0.57 0.66 0.67 0.64 0.64 0.64 0.62 0.58 0.48 0.38 0.35 0.37 0.38 0.36 0.35", "r²SCAN, half a hole": "0.00 0.00 0.00 0.00 0.00 0.00 0.00 0.00 0.01 0.04 0.09 0.17 0.31 0.57 0.84 1.02 1.25 1.23 1.03 0.83 0.71 0.73 0.86 0.86 0.69 0.64 0.72 0.77 0.77 0.79 0.81 0.82 0.80 0.72 0.59 0.49 0.48 0.48 0.45 0.42 0.42", "LAK, whole hole": "0.00 0.00 0.00 0.00 0.00 0.00 0.00 0.00 0.01 0.08 0.19 0.40 0.81 1.08 1.13 1.25 1.30 1.05 0.70 0.54 0.54 0.59 0.65 0.68 0.60 0.49 0.53 0.64 0.65 0.62 0.61 0.62 0.61 0.57 0.48 0.39 0.35 0.35 0.36 0.34 0.34"}, "peaks_in_eV_(and_Mb)": {"r²SCAN, whole hole": "535.9 (1.33), 539.4 (0.71), 541.7 (0.68)", "r²SCAN, half a hole": "536.2 (1.28), 539.2 (0.90), 543.5 (0.82)", "LAK, whole hole": "535.8 (1.32), 539.4 (0.69), 541.8 (0.66)"}, "edge_eV": {"r²SCAN, whole hole": 533.43, "r²SCAN, half a hole": 533.82, "LAK, whole hole": 533.19}, "mean_energy_eV": {"r²SCAN, whole hole": 539.42, "r²SCAN, half a hole": 540.14, "LAK, whole hole": 539.33}}, "change_from_the_perfect_film_eV": {"edge": {"r²SCAN, whole hole": 2.07, "r²SCAN, half a hole": 2.65, "LAK, whole hole": 1.82}, "mean energy": {"r²SCAN, whole hole": 0.65, "r²SCAN, half a hole": 1.19, "LAK, whole hole": 0.61}}, "run_times": ["r²SCAN ground state, with core levels and field gradients, in VASP, 2 runs (168 to 169 atoms): 681 to 742 s each on 16 vCPUs (Intel Xeon).", "r²SCAN single point with a core hole, and its absorption at that density, in VASP, 2 runs (168 to 169 atoms): 1,699 to 2,193 s each on 16 vCPUs (AMD EPYC, Intel Xeon).", "r²SCAN single point with half a core hole, and its absorption at that density, in VASP, 2 runs (168 to 169 atoms): 2,004 to 2,781 s each on 16 vCPUs (AMD EPYC, Intel Xeon).", "LAK single point with a core hole, and its absorption at that density, in VASP, 2 runs (168 to 169 atoms): 2,214 to 2,272 s each on 16 vCPUs (AMD EPYC, Intel Xeon).", "LAK ground state, with core levels and field gradients, in VASP, 2 runs (168 to 169 atoms): 753 to 1,547 s each on 16 vCPUs (Intel Xeon)."]}